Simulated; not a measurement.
{"formula": "Ca3Co4Ga4", "space_group": "I-43m", "property": "magnetic ground state among collinear orders", "method": {"name": "r²SCAN", "program": "dft", "known_error": "On metals of V to Ni other than oxides and halides in our tests, it told rightly whether a magnet has a net moment or is an antiferromagnet in 82 of 96, made strong magnets' net moments 14% too large on average, and gave moments to 13 of 22 that have no magnetic order. Its competing phases and elements may have used any of our builds. Put on one zero, their energies agreed within 0.13 meV per atom in nine of ten, but about one magnetic run in fifty ended in another state."}, "notes": ["The moments are spins alone, and a site's is that within a sphere whose radius is about 0.4 of its atom's shortest bond.", "r²SCAN puts the magnetic metals Cr, Fe and Co too low in energy beside many of their compounds, so one that has been made can seem unstable, most of all where that element is among its competing phases.", "Plain r²SCAN's moments in the antiferromagnetic metals that we tested were about right where the measured ones are large, but 1 to 2 μB too high where those are about 2 μB or less. Plain r²SCAN also gives moments, small or large, to many metals that have no magnetic order."], "caution": "Some of these results are doubtful; see the notes after them.", "structure": {"cell": {"a": 7.376}, "sites": [["Ca", "6b", 0, 0.5, 0.5], ["Co", "8c", 0.1168, 0.1168, 0.1168], ["Ga", "8c", 0.301, 0.301, 0.301]], "relaxed_in": "r²SCAN", "starting_structure": "a calculated one, made by putting other elements into a structure from the Materials Project or the Crystallography Open Database and relaxing it with the learned potential PET-OMat"}, "values": {"magnetic_order": "antiferromagnetic", "kind_of_order_is_decided_in_this_method": true, "net_moment_μB_per_formula_unit": 0.0, "site_moments_μB": {"Co": [1.37, -1.37]}, "list_of_orders": [{"order": "the ground state's order (spins opposed in 2/3 of the Co–Co pairs at 2.40 Å and 2/3 at 4.60 Å)", "energy_meV_per_magnetic_atom": -24}, {"order": "spins opposed in none of the Co–Co pairs at 2.40 Å and all at 4.60 Å", "energy_meV_per_magnetic_atom": -19.2}, {"order": "spins opposed in half of the Co–Co pairs at 2.40 Å and half at 4.60 Å (1.0 μB on Co)", "energy_meV_per_magnetic_atom": -4.8}, {"order": "spins opposed in none of the Co–Co pairs at 2.40 Å and half at 4.60 Å", "energy_meV_per_magnetic_atom": -0.1}, {"order": "parallel spins (0.9 μB on Co)", "energy_meV_per_magnetic_atom": 0}]}, "ground_state": {"method": "r²SCAN", "program": "dft", "energy_above_hull_meV_per_atom": 72}, "notes_on_the_results": {"notes": ["By their coarse meshes of k-points, the list's energies can be several meV off.", "Spins are opposed in 2/3 of the Co–Co pairs at 2.44 Å. The spins form alternating (100) layers, 1.7 to 2.0 Å apart.", "This is the lowest state found from eight collinear starts. The list's distances and energies, per Co, are from rougher runs with fewer k-points, on the structure relaxed from parallel spins. With the two compared states relaxed and with the full k-points, this state lies 57 meV per Co below parallel spins. The list leaves out further states, from +5.3 up.", "In its magnetic order, a distortion strains the crystal by up to 0.9% and shifts atoms by up to 0.07 Å, which is averaged out in the structure that is given."]}}